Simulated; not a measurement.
{"material": "amorphous Al₃₄Ge₃₁Si₃₀Sr₅ oxide", "family": "silicate glasses and oxynitrides", "design": {"base": "Al", "second": "Sr", "second_percent": 5, "third": "Si", "third_percent": 30, "fourth": "Ge", "fourth_percent": 31, "nitrogen": 0}, "nominal_atomic_percent": {"Al": 12.23, "Ge": 11.15, "O": 64.03, "Si": 10.79, "Sr": 1.8}, "method": "One cell of this glass, which learned potentials quenched from the melt and DFT then relaxed. One cell's values scatter about the glass's. Springs kept the hot anions from pairing. So fast a quench leaves more disorder than a real glass has, and the composition may really crystallise or unmix. VASP then calculated the cells in r²SCAN+rVV10 at one k-point, without spin. A cell counts as relaxed if no force is over 0.15 eV/Å. A learned potential proposes how the ions follow a strain or a field, and directions in which it slides are pinned. That can leave one cell's modulus a fifth too high. The moduli are Voigt's averages, an upper bound. Neighbours are counted within 1.32 times the cation's usual distance to its three nearest anions, and their means are over the cations. The mean bond length averages each kind of bond's median. The formation energy is from the elements' crystals and molecules, whose runs had their own cutoff and k-meshes, with no correction. The electrons' responses are plain r²SCAN's. The spectrum is of independent electrons on a finer mesh, with the empty bands raised by HSE06's shift. Tauc's line is fitted where α is 30,000 to 200,000 per cm, and no gap is given where it ends well below the cells' lowest transitions. The index is at 633 nm, from ε∞ in a finite field, with that spectrum's dispersion.", "check_against_measurements": {"summary": "Against measurements on dense films and bulk glasses of oxides and oxynitrides, this method's mean error, and its root-mean-square error in a change, were: density 1% low and 5% (45 cases); Young's modulus 18% low and 21% (29 cases); index 1% high and 3% (34 cases); dielectric constant κ 3% low and 37% (76 cases); Tauc gap 13% low and 23% (31 cases, and 1 with no value). Over amorphous materials of all sorts, they were 1% high and 2% for 50 bond lengths, and 1% high and 13% for 53 coordination numbers. No formation energy or thermal conductivity was compared.", "properties": {"density": {"bar": "met", "least_change_taken_as_resolved": "12%"}, "Young's modulus": {"bar": "missed, with an error in a change of 21% (23% among films), against a bar of 11% and 64% for predicting no change", "least_change_taken_as_resolved": "26%"}, "refractive index": {"bar": "missed, with an error in a change of 4.1% among films, against a bar of 3.5% and 19% for predicting no change", "least_change_taken_as_resolved": "7%"}, "dielectric constant κ": {"bar": "missed, with an error in a change of 37% (45% among films), against a bar of 15% and 90% for predicting no change", "least_change_taken_as_resolved": "57%"}, "Tauc gap": {"bar": "missed, with an error in a change of 23%, against a bar of 9% and 39% for predicting no change", "least_change_taken_as_resolved": "26%"}, "mean bond length": {"bar": "missed, with an error in a change of 2.7% among films, against a bar of 2% and 22% for predicting no change", "least_change_taken_as_resolved": "4%"}, "mean coordination number": {"bar": "missed, with an error in a change of 13% (15% among films), against a bar of 10% and 69% for predicting no change", "least_change_taken_as_resolved": "17%"}}}, "atoms_in_the_cell": {"Al": 12, "Ge": 11, "O": 64, "Si": 11, "Sr": 2}, "density_g_per_cm3": 3.092, "youngs_modulus_gpa": 73.773, "mean_coordination": 4.333, "mean_bond_length_angstrom": 1.822, "formation_energy_ev_per_atom": -2.649, "bulk_modulus_gpa": 50.584, "shear_modulus_gpa": 29.347, "failures": [], "structure_from_the_learned_potential": {"cubic_cell_side_angstrom": 11.271, "positions_angstrom": {"Al": [[2.601, 9.435, 3.617], [6.756, 0.752, 5.768], [2.588, 10.793, 9.063], [2.862, 0.084, 0.883], [11.23, 11.006, 10.746], [8.861, 9.372, 6.765], [0.191, 6.092, 9.779], [3.12, 3.501, 1.688], [8.82, 1.17, 3.851], [3.502, 6.523, 2.99], [0.574, 2.346, 0.256], [1.057, 4.299, 3.023]], "Ge": [[1.571, 10.381, 5.879], [2.457, 2.574, 8.668], [10.116, 4.978, 1.063], [4.017, 2.224, 4.68], [9.245, 1.832, 9.326], [4.721, 9.554, 9.696], [7.569, 3.658, 2.232], [2.439, 4.464, 6.043], [1.019, 2.11, 5.604], [9.299, 9.445, 1.368], [4.719, 7.014, 0.213]], "O": [[5.415, 8.514, 10.848], [9.954, 9.586, 8.143], [1.175, 9.145, 7.072], [6.393, 9.079, 2.579], [7.593, 10.641, 6.889], [4.96, 6.264, 3.961], [2.969, 0.982, 8.251], [5.282, 1.135, 4.908], [10.427, 6.309, 11.229], [1.447, 2.554, 10.024], [3.974, 3.693, 5.627], [8.263, 8.062, 1.037], [4.32, 2.702, 2.945], [8.605, 3.443, 9.403], [0.223, 7.761, 9.185], [3.499, 10.644, 10.607], [10.406, 1.247, 10.479], [7.479, 6.875, 3.404], [8.357, 4.89, 1.295], [6.309, 2.811, 1.278], [6.879, 5.922, 5.779], [10.278, 9.016, 2.722], [7.632, 5.683, 8.342], [3.513, 9.404, 8.446], [5.697, 7.463, 7.631], [6.096, 10.387, 9.116], [3.812, 1.623, 0.888], [10.233, 0.228, 3.635], [6.267, 1.307, 7.41], [1.43, 2.967, 1.812], [3.486, 7.191, 1.366], [1.734, 5.426, 10.023], [9.74, 9.492, 5.304], [0.881, 10.354, 9.349], [8.187, 10.77, 1.673], [5.708, 0.332, 2.104], [3.636, 4.251, 0.257], [2.4, 1.501, 4.655], [10.909, 5.145, 2.608], [2.943, 10.366, 2.25], [3.151, 10.047, 5.277], [2.306, 5.979, 6.659], [8.021, 0.604, 9.391], [7.413, 11.22, 4.072], [8.254, 7.814, 7.165], [10.595, 2.44, 5.272], [6.133, 6.622, 1.186], [10.586, 3.533, 0.27], [2.7, 4.935, 2.785], [0.756, 0.524, 6.424], [9.867, 1.676, 7.681], [1.16, 0.526, 0.494], [10.227, 5.446, 8.695], [8.245, 1.777, 5.48], [10.186, 9.699, 11.194], [6.789, 4.327, 3.652], [2.735, 7.759, 3.915], [8.651, 2.409, 2.701], [1.652, 3.086, 7.065], [1.291, 3.87, 4.766], [3.567, 3.898, 8.857], [0.872, 9.852, 4.289], [4.305, 6.185, 10.014], [8.996, 3.996, 6.822]], "Si": [[3.249, 4.928, 10.126], [8.896, 4.649, 8.321], [9.409, 2.515, 6.377], [7.018, 6.747, 7.182], [0.2, 9.123, 8.384], [5.165, 1.803, 1.776], [6.958, 0.153, 8.256], [6.871, 10.624, 2.637], [10.513, 9.975, 4.012], [6.489, 5.832, 4.216], [7.038, 7.636, 2.061]], "Sr": [[8.832, 7.671, 9.755], [3.737, 7.805, 6.394]]}}, "structure_relaxed_by_dft": {"cubic_cell_side_angstrom": 11.221, "positions_angstrom": {"Al": [[2.602, 9.525, 3.626], [6.697, 0.706, 5.712], [2.846, 10.584, 9.168], [2.789, 0.152, 0.913], [0.026, 10.947, 10.654], [8.941, 9.323, 6.666], [0.192, 6.05, 9.731], [3.054, 3.494, 1.675], [8.74, 1.213, 3.859], [3.409, 6.557, 2.894], [0.519, 2.306, 0.308], [1.022, 4.294, 3.062]], "Ge": [[1.655, 10.449, 5.925], [2.47, 2.399, 8.686], [10.067, 4.977, 1.079], [3.961, 2.189, 4.679], [9.146, 1.829, 9.314], [5.209, 8.71, 8.927], [7.489, 3.711, 2.235], [2.438, 4.391, 6.127], [0.938, 2.116, 5.633], [9.304, 9.448, 1.341], [4.714, 6.958, 0.154]], "O": [[5.547, 8.294, 10.572], [10.008, 9.511, 8.053], [1.268, 9.094, 7.01], [6.328, 9.095, 2.513], [7.787, 10.668, 6.735], [4.827, 6.3, 3.951], [2.955, 0.817, 8.191], [5.255, 1.122, 4.835], [10.426, 6.307, 11.203], [1.499, 2.459, 10.073], [3.97, 3.641, 5.675], [8.274, 8.027, 1.101], [4.254, 2.739, 2.976], [8.464, 3.437, 9.408], [0.279, 7.694, 9.116], [3.394, 10.593, 10.748], [10.363, 1.225, 10.386], [7.371, 6.926, 3.465], [8.3, 4.942, 1.31], [6.204, 2.934, 1.279], [6.627, 5.988, 5.814], [10.419, 9.118, 2.611], [7.512, 5.712, 8.366], [3.684, 9.256, 8.326], [5.609, 7.47, 7.693], [6.526, 9.84, 8.833], [3.718, 1.747, 0.905], [10.169, 0.288, 3.741], [6.079, 1.004, 7.376], [1.363, 2.977, 1.85], [3.461, 7.224, 1.273], [1.713, 5.324, 9.883], [9.75, 9.288, 5.175], [1.006, 10.251, 9.314], [8.181, 10.762, 1.645], [5.713, 0.425, 2.037], [3.604, 4.327, 0.29], [2.346, 1.45, 4.734], [10.819, 5.137, 2.647], [2.997, 10.573, 2.392], [3.22, 10.04, 5.298], [2.302, 5.919, 6.741], [7.909, 0.608, 9.356], [7.371, 11.181, 4.033], [8.142, 7.844, 7.114], [10.477, 2.536, 5.279], [6.078, 6.596, 1.237], [10.496, 3.52, 0.261], [2.633, 4.965, 2.762], [0.641, 0.532, 6.436], [9.74, 1.733, 7.654], [1.027, 0.529, 0.631], [10.101, 5.455, 8.702], [8.105, 1.848, 5.458], [10.116, 9.667, 11.055], [6.72, 4.373, 3.682], [2.669, 7.819, 3.814], [8.55, 2.437, 2.696], [1.617, 3.025, 7.119], [1.305, 3.851, 4.798], [3.585, 3.749, 8.843], [0.933, 9.929, 4.323], [4.284, 6.114, 9.888], [8.824, 4.044, 6.83]], "Si": [[3.23, 4.847, 10.042], [8.775, 4.648, 8.351], [9.269, 2.573, 6.357], [6.989, 6.735, 7.186], [0.315, 9.074, 8.338], [5.094, 1.871, 1.764], [7.026, 11.207, 8.15], [6.835, 10.635, 2.574], [10.544, 9.978, 3.99], [6.355, 5.866, 4.207], [6.992, 7.643, 2.066]], "Sr": [[8.878, 7.765, 9.76], [3.6, 7.716, 6.129]]}}, "run_times": ["melt and quench on the learned potential PET-MAD-S 1.6 (with VASP's single points, to correct its pressure), 6 runs (97 to 100 atoms): 6,940 to 15,008 s each on 4 vCPUs (AMD EPYC).", "r²SCAN+rVV10 relaxation in VASP, 6 runs (97 to 100 atoms): 411 to 1,708 s each on 16 vCPUs (AMD EPYC, Intel Xeon).", "r²SCAN response to a field in VASP, 4 runs (97 to 100 atoms): 1,351 to 2,118 s each on 16 vCPUs (AMD EPYC).", "r²SCAN response to a field in VASP (again, by damped steps, as the Born charges had missed their sum rule), 3 runs (98 to 100 atoms): 1,293 to 4,005 s each on 16 vCPUs (AMD EPYC, Intel Xeon).", "r²SCAN+rVV10 force constants in VASP, 4 runs (97 to 100 atoms): 952 to 1,746 s each on 16 vCPUs (AMD EPYC, Intel Xeon).", "r²SCAN+rVV10 elastic constants in VASP, 6 runs (97 to 100 atoms): 1,666 to 2,146 s each on 16 vCPUs (AMD EPYC, Intel Xeon).", "HSE06 levels in VASP, 4 runs (97 to 100 atoms): 167 to 208 s each on 16 vCPUs (AMD EPYC, Intel Xeon).", "r²SCAN optical spectrum in VASP, 4 runs (97 to 100 atoms): 464 to 805 s each on 16 vCPUs (AMD EPYC, Intel Xeon)."]}